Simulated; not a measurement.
{"material": "TaSi₂ on GaAs(110)", "family": "semiconductors under one contact", "design": {"semiconductor": "GaAs", "face": "(110)", "contact": "TaSi2"}, "name": "TaSi₂ on GaAs(110)", "semiconductor": "GaAs", "semiconductor_face": "(110)", "contact": "TaSi2", "contact_structure": "CrSi₂ type", "contact_space_group": "P6_222", "spin": "none, so any magnetic order is left out", "terminating_element": null, "segregated_element": null, "method": "Periodic cells of alternating semiconductor and contact, each with two interfaces and its own orientation of the contact, which takes the strain. The learned potential PET-MAD chose each cell's endings and arrangement. Our DFT code then relaxed all but the semiconductor's middle in r²SCAN (PAW, 480 eV). A barrier joins r²SCAN's Fermi level to the bulk's HSE06 band edges through the electrostatic potential in that middle, with spin–orbit coupling in the valence edge. It and the interface energy are means of the cell's two interfaces. The interface energy is against the bulk semiconductor and the strained contact, whose strain energy is the learned potential's, at the chemical potentials given, and against the pure element for any added atoms. A relaxation has settled once its forces are under 0.12 eV/Å and the next step promises under 0.03 eV, or once they are under 0.35 eV/Å and two steps have gained under 0.03 eV.", "check_against_measurements": {"summary": "The calculated electron barriers were compared with 84 published values, for cleanly laid metals and a few silicides on 16 semiconductors, and their difference between two semiconductors under one contact was 0.42 eV off (root mean square), or 0.38 eV without two partly finished cases. Diamond, SiC, GaN and ZnO were then set aside, as their barriers had been 0.6 to 1.2 eV off in separate checks of changing the contact, and on the other eleven it was 0.30 eV off, against 0.58 eV for predicting none, with barriers that were 0.16 eV too low on average, and nearly 0.4 eV on ZnS, ZnTe and CdTe. The difference between two contacts on one III–V crystal was worse than predicting none, and so was that between two nitrides or other such compounds on Si or Ge. On Ge, counting a later comparison, six of the seven contacts that were calculated under 0.35 eV measure 0.49 to 0.60. The ordered alloys, InAs, GaSb, AlSb, AlP, BP, BAs, BeTe, CdSe, the polar faces of CdS, compound contacts on any of these but Si and Ge, hole barriers, interface energies and the effect of changing the face are unchecked.", "properties": {"electron barrier": {"bar": "missed, with an error in a change of 0.42 eV, against a bar of 0.40 and 1.50 for predicting no change, once two partly finished cases are counted", "least_change_taken_as_resolved": "0.45 eV"}}, "failed": {"a barrier's change between two contacts on one III–V crystal": "an error in a change of 0.22 eV, against a bar of 0.40 and 0.17 for predicting no change", "a barrier's change between two nitrides or other such compounds on Si or Ge": "an error in a change of 0.36 eV, against a bar of 0.40 and 0.26 for predicting no change"}}, "notes": ["with one cell, the barrier is that of the arrangement found, and another search could give a different one", "arsenic's chemical potential is against its layers as r²SCAN relaxed them, which lie much further apart than in grey arsenic", "every interface is clean and at 0 K; the search lets the outer 3 to 4 Å of each crystal mix, which for a reactive metal can take up most or all of the contact, as that may be only 11 Å thick", "the search is short and can miss the lowest arrangement, and the barriers have no image lowering or band bending", "the k-mesh is shifted to leave out the zone's centre, so states at a band's very edge aren't sampled; a negative barrier means that the Fermi level lies in the band, and its size is rough", "VASP supplied the band edges' small steps from the k-mesh to the true extrema, and the spin–orbit shift"], "electron_barrier_eV": 0.73, "hole_barrier_eV": 0.5, "hse06_band_gap_eV": 1.23, "interface_energy_J_per_m2": 1.51, "values_are": "means over the cells", "cells_without_a_result": 0, "barrier_standard_error_eV": 0.14, "barrier_standard_error_is": "from the 0.14 eV by which such a contact's cells usually scatter", "chemical_potentials_against_the_elements_eV": {"Ga": -0.45, "As": -0.45, "Ta": -0.69, "Si": -0.35}, "cells": [{"contact_face": "(10-10)", "contact_strains_percent": [-0.1, -3.1], "area_angstrom2": 90.9, "formula": "As56Ga56Si59Ta33", "electron_barrier_eV": 0.73, "hole_barrier_eV": 0.5, "interface_energy_J_per_m2": 1.51, "k_mesh": [4, 2, 1], "largest_force_eV_per_angstrom": 0.212, "relaxation_settled": true, "thickest_mixed_layer_angstrom": 0.0, "contact_atoms": 92, "contact_atoms_over_3.6_angstrom_from_the_semiconductors": 60, "structure_from_the_learned_potential": {"lattice_angstrom": [[8.019, 0.0, 0.0], [0.0, 11.341, 0.0], [0.945, -0.673, 42.709]], "species": ["Ta", "Ta", "Ta", "Si", "Si", "Si", "Si", "Si", "Si", "Si", "Si", "Si", "Ta", "Ta", "Ta", "Ta", "Ta", "Ta", "Si", "Si", "Si", "As", "Ga", "Ga", "As", "Ga", "Ga", "As", "As", "As", "As", "As", "Ga", "Ga", "As", "Ga", "Ga", "Ga", "Ga", "Ga", "Ga", "As", "As", "As", "As", "Ga", "As", "Ga", "As", "Ga", "As", "Ga", "As", "Ga", "As", "Ga", "As", "Ga", "As", "Ga", "As", "Ga", "As", "Ga", "As", "Ga", "As", "Ga", "As", "Ga", "As", "Ga", "As", "Ga", "As", "Ga", "As", "Ga", "As", "Ga", "As", "Ga", "As", "Ga", "As", "Ga", "As", "Ga", "As", "Ga", "As", "Ga", "As", "Ga", "As", "Ga", "As", "Ga", "As", "Ga", "As", "As", "As", "As", "As", "Ga", "Ga", "Ga", "Ga", "Ga", "Ga", "As", "As", "Ga", "Ga", "As", "As", "As", "As", "Ga", "Ga", "Ga", "Ga", "As", "As", "Ga", "Ga", "As", "As", "As", "Ga", "Ga", "As", "Si", "Si", "Ta", "Ta", "Ta", "Ta", "Ta", "Ta", "Si", "Si", "Si", "Si", "Si", "Si", "Si", "Si", "Si", "Ta", "Ta", "Ta", "Si", "Si", "Si", "Si", "Si", "Si", "Si", "Si", "Si", "Ta", "Ta", "Ta", "Ta", "Ta", "Ta", "Si", "Si", "Si", "Si", "Si", "Si", "Si", "Si", "Si", "Ta", "Ta", "Ta", "Si", "Si", "Si", "Si", "Si", "Si", "Si", "Si", "Si", "Ta", "Ta", "Ta", "Ta", "Ta", "Ta", "Si", "Si", "Si", "Si", "Si", "Si", "Si", "Si", "Si"], "cartesian_positions_angstrom": [[2.893, 3.366, -16.284], [0.227, 7.149, -16.272], [5.541, 10.928, -16.227], [3.989, 5.612, -15.675], [7.182, 4.895, -15.654], [1.825, 1.132, -15.568], [6.616, 1.852, -15.571], [4.496, 8.687, -15.512], [1.251, 9.373, -15.495], [1.588, 5.238, -15.016], [6.877, 9.034, -14.888], [4.204, 1.533, -14.782], [2.709, 7.426, -14.248], [0.417, 3.057, -14.221], [5.802, 6.714, -14.207], [3.041, 10.58, -14.176], [5.393, 3.816, -14.183], [8.008, 11.317, -14.157], [0.302, 6.906, -13.57], [5.518, 11.134, -13.54], [2.897, 3.458, -13.524], [3.869, 5.589, -12.61], [1.864, 1.328, -12.59], [6.504, 1.899, -12.539], [7.439, 4.869, -12.514], [6.155, 8.33, -12.041], [1.856, 8.48, -11.98], [4.198, 9.893, -11.896], [8.033, 9.991, -11.87], [2.067, 1.357, -10.078], [6.126, 1.426, -10.068], [1.9, 7.093, -9.963], [3.948, 5.792, -10.073], [7.877, 5.677, -10.053], [5.961, 7.134, -9.912], [4.112, 11.389, -9.932], [0.061, 11.326, -9.859], [2.027, 2.832, -8.079], [6.025, 2.85, -8.059], [1.99, 8.505, -7.979], [6.004, 8.535, -7.948], [4.011, 4.266, -8.114], [0.011, 4.238, -8.072], [4.008, 9.917, -7.986], [-0.001, 9.892, -7.931], [0.0, 0.0, -6.015], [6.015, 7.088, -6.015], [0.0, 5.671, -6.015], [6.015, 1.418, -6.015], [4.01, 0.0, -6.015], [2.005, 7.088, -6.015], [4.01, 5.671, -6.015], [2.005, 1.418, -6.015], [2.005, 2.835, -4.01], [0.0, 9.924, -4.01], [2.005, 8.506, -4.01], [0.0, 4.253, -4.01], [6.015, 2.835, -4.01], [4.01, 9.924, -4.01], [6.015, 8.506, -4.01], [4.01, 4.253, -4.01], [4.01, 5.671, -2.005], [2.005, 1.418, -2.005], [4.01, 11.341, -2.005], [2.005, 7.088, -2.005], [8.019, 5.671, -2.005], [6.015, 1.418, -2.005], [8.019, 11.341, -2.005], [6.015, 7.088, -2.005], [6.015, 8.506, 0.0], [4.01, 4.253, 0.0], [6.015, 2.835, 0.0], [4.01, 9.924, 0.0], [2.005, 8.506, 0.0], [0.0, 4.253, 0.0], [2.005, 2.835, 0.0], [0.0, 9.924, 0.0], [0.0, 0.0, 2.005], [6.015, 7.088, 2.005], [0.0, 5.671, 2.005], [6.015, 1.418, 2.005], [4.01, 0.0, 2.005], [2.005, 7.088, 2.005], [4.01, 5.671, 2.005], [2.005, 1.418, 2.005], [2.005, 2.835, 4.01], [0.0, 9.924, 4.01], [2.005, 8.506, 4.01], [0.0, 4.253, 4.01], [6.015, 2.835, 4.01], [4.01, 9.924, 4.01], [6.015, 8.506, 4.01], [4.01, 4.253, 4.01], [4.01, 5.671, 6.015], [2.005, 1.418, 6.015], [4.01, 0.0, 6.015], [2.005, 7.088, 6.015], [0.0, 5.671, 6.015], [6.015, 1.418, 6.015], [0.0, 0.0, 6.015], [6.015, 7.088, 6.015], [0.004, 4.202, 7.969], [4.013, 4.198, 7.985], [4.012, 9.977, 8.056], [8.001, 9.955, 8.059], [2.005, 8.562, 7.985], [5.997, 8.538, 8.001], [2.005, 2.785, 8.055], [6.02, 2.786, 8.063], [0.009, 5.716, 9.855], [3.986, 5.67, 9.914], [2.015, 7.091, 9.909], [6.009, 7.068, 9.948], [4.041, 11.35, 10.134], [8.0, 11.298, 10.152], [1.983, 1.361, 10.113], [6.028, 1.441, 10.171], [7.994, 4.414, 11.869], [3.874, 4.266, 11.904], [2.052, 8.45, 11.911], [1.856, 2.899, 12.007], [6.015, 8.392, 11.996], [5.986, 3.072, 12.048], [4.064, 9.848, 12.079], [0.044, 9.818, 12.146], [3.742, 5.59, 13.926], [0.09, 5.659, 13.978], [1.971, 7.246, 14.014], [5.964, 6.885, 14.031], [1.523, 2.371, 14.485], [0.77, 10.384, 14.54], [4.084, 10.199, 14.549], [6.17, 2.769, 14.542], [6.443, 10.352, 15.492], [3.856, 2.639, 15.49], [5.05, 4.848, 16.118], [7.659, 1.167, 16.143], [0.0, 4.106, 16.145], [2.353, 8.731, 16.157], [2.629, 0.481, 16.181], [5.342, 8.144, 16.16], [7.875, 8.388, 16.761], [2.483, 4.632, 16.794], [5.15, 0.774, 16.858], [3.614, 6.737, 17.402], [6.784, 6.216, 17.391], [0.948, 10.511, 17.556], [4.026, 10.024, 17.576], [6.301, 2.94, 17.591], [1.361, 2.416, 17.606], [3.836, 2.705, 18.203], [1.176, 6.482, 18.209], [6.501, 10.25, 18.23], [2.257, 8.723, 18.851], [4.94, 4.973, 18.786], [7.59, 1.148, 18.868], [5.429, 7.988, 18.826], [0.076, 4.234, 18.834], [2.736, 0.457, 18.864], [5.164, 0.809, 19.494], [7.845, 8.364, 19.464], [2.517, 4.586, 19.455], [4.049, 9.934, 20.28], [6.726, 6.15, 20.242], [1.371, 2.374, 20.281], [0.944, 10.57, 20.286], [3.627, 6.799, 20.246], [6.296, 3.019, 20.271], [6.503, 10.252, 21.023], [1.163, 6.476, 20.993], [3.834, 2.694, 21.006], [2.69, 0.525, 21.69], [5.369, 8.086, 21.677], [0.026, 4.314, 21.668], [2.302, 8.637, 21.684], [4.976, 4.863, 21.664], [7.645, 1.076, 21.691], [5.166, 0.802, 22.337], [7.846, 8.366, 22.328], [2.501, 4.588, 22.313], [0.91, 10.61, 22.99], [3.59, 6.837, 22.967], [6.26, 3.048, 22.969], [4.082, 9.897, 22.988], [6.761, 6.127, 22.959], [1.409, 2.338, 22.98], [3.84, 2.696, 23.638], [6.506, 10.255, 23.658], [1.166, 6.479, 23.637], [2.711, 0.479, 24.402], [5.387, 8.046, 24.397], [0.041, 4.263, 24.373], [7.623, 1.119, 24.401], [2.279, 8.685, 24.409], [4.968, 4.916, 24.367], [5.166, 0.795, 25.189], [7.838, 8.376, 25.191], [2.503, 4.58, 25.132], [1.358, 2.407, 25.796], [4.016, 9.97, 25.84], [6.714, 6.209, 25.796], [0.961, 10.534, 25.839], [3.648, 6.756, 25.801], [6.313, 2.969, 25.806]]}, "structure_relaxed_in_r2scan": {"lattice_angstrom": [[8.019, 0.0, 0.0], [0.0, 11.341, 0.0], [1.011, -0.63, 42.751]], "species": ["Ta", "Ta", "Ta", "Si", "Si", "Si", "Si", "Si", "Si", "Si", "Si", "Si", "Ta", "Ta", "Ta", "Ta", "Ta", "Ta", "Si", "Si", "Si", "As", "Ga", "Ga", "As", "Ga", "Ga", "As", "As", "As", "As", "As", "Ga", "Ga", "As", "Ga", "Ga", "Ga", "Ga", "Ga", "Ga", "As", "As", "As", "As", "Ga", "As", "Ga", "As", "Ga", "As", "Ga", "As", "Ga", "As", "Ga", "As", "Ga", "As", "Ga", "As", "Ga", "As", "Ga", "As", "Ga", "As", "Ga", "As", "Ga", "As", "Ga", "As", "Ga", "As", "Ga", "As", "Ga", "As", "Ga", "As", "Ga", "As", "Ga", "As", "Ga", "As", "Ga", "As", "Ga", "As", "Ga", "As", "Ga", "As", "Ga", "As", "Ga", "As", "Ga", "As", "As", "As", "As", "As", "Ga", "Ga", "Ga", "Ga", "Ga", "Ga", "As", "As", "Ga", "Ga", "As", "As", "As", "As", "Ga", "Ga", "Ga", "Ga", "As", "As", "Ga", "Ga", "As", "As", "As", "Ga", "Ga", "As", "Si", "Si", "Ta", "Ta", "Ta", "Ta", "Ta", "Ta", "Si", "Si", "Si", "Si", "Si", "Si", "Si", "Si", "Si", "Ta", "Ta", "Ta", "Si", "Si", "Si", "Si", "Si", "Si", "Si", "Si", "Si", "Ta", "Ta", "Ta", "Ta", "Ta", "Ta", "Si", "Si", "Si", "Si", "Si", "Si", "Si", "Si", "Si", "Ta", "Ta", "Ta", "Si", "Si", "Si", "Si", "Si", "Si", "Si", "Si", "Si", "Ta", "Ta", "Ta", "Ta", "Ta", "Ta", "Si", "Si", "Si", "Si", "Si", "Si", "Si", "Si", "Si"], "cartesian_positions_angstrom": [[2.831, 3.324, -16.275], [0.153, 7.121, -16.271], [5.483, 10.887, -16.202], [3.92, 5.571, -15.637], [7.124, 4.853, -15.622], [1.755, 1.074, -15.543], [6.543, 1.825, -15.559], [4.448, 8.642, -15.478], [1.174, 9.354, -15.484], [1.529, 5.184, -14.98], [6.805, 8.996, -14.9], [4.108, 1.504, -14.791], [2.624, 7.4, -14.24], [0.353, 2.989, -14.214], [5.75, 6.663, -14.185], [2.965, 10.503, -14.129], [5.35, 3.774, -14.166], [7.923, 11.304, -14.176], [0.254, 6.857, -13.553], [5.413, 11.292, -13.468], [2.842, 3.408, -13.496], [3.787, 5.551, -12.607], [1.849, 1.267, -12.584], [6.509, 1.934, -12.458], [7.391, 4.837, -12.527], [6.21, 8.314, -12.016], [1.881, 8.535, -11.976], [4.301, 9.909, -11.858], [8.027, 10.002, -11.84], [2.098, 1.368, -10.094], [6.155, 1.471, -10.038], [1.93, 7.121, -9.973], [3.944, 5.756, -10.083], [7.911, 5.676, -10.086], [5.972, 7.1, -9.91], [4.157, 11.413, -9.916], [0.083, 11.349, -9.835], [2.036, 2.826, -8.078], [6.044, 2.878, -8.04], [2.009, 8.515, -7.976], [6.012, 8.525, -7.957], [4.015, 4.266, -8.098], [0.038, 4.255, -8.072], [4.024, 9.92, -7.988], [0.008, 9.885, -7.929], [0.0, 0.0, -6.015], [6.015, 7.088, -6.015], [0.0, 5.671, -6.015], [6.015, 1.418, -6.015], [4.01, 0.0, -6.015], [2.005, 7.088, -6.015], [4.01, 5.671, -6.015], [2.005, 1.418, -6.015], [2.005, 2.835, -4.01], [0.0, 9.924, -4.01], [2.005, 8.506, -4.01], [0.0, 4.253, -4.01], [6.015, 2.835, -4.01], [4.01, 9.924, -4.01], [6.015, 8.506, -4.01], [4.01, 4.253, -4.01], [4.01, 5.671, -2.005], [2.005, 1.418, -2.005], [4.01, 11.341, -2.005], [2.005, 7.088, -2.005], [8.019, 5.671, -2.005], [6.015, 1.418, -2.005], [8.019, 11.341, -2.005], [6.015, 7.088, -2.005], [6.015, 8.506, 0.0], [4.01, 4.253, 0.0], [6.015, 2.835, 0.0], [4.01, 9.924, 0.0], [2.005, 8.506, 0.0], [0.0, 4.253, 0.0], [2.005, 2.835, 0.0], [0.0, 9.924, 0.0], [0.0, 0.0, 2.005], [6.015, 7.088, 2.005], [0.0, 5.671, 2.005], [6.015, 1.418, 2.005], [4.01, 0.0, 2.005], [2.005, 7.088, 2.005], [4.01, 5.671, 2.005], [2.005, 1.418, 2.005], [2.005, 2.835, 4.01], [0.0, 9.924, 4.01], [2.005, 8.506, 4.01], [0.0, 4.253, 4.01], [6.015, 2.835, 4.01], [4.01, 9.924, 4.01], [6.015, 8.506, 4.01], [4.01, 4.253, 4.01], [4.01, 5.671, 6.015], [2.005, 1.418, 6.015], [4.01, 0.0, 6.015], [2.005, 7.088, 6.015], [0.0, 5.671, 6.015], [6.015, 1.418, 6.015], [0.0, 0.0, 6.015], [6.015, 7.088, 6.015], [0.004, 4.208, 7.968], [4.014, 4.194, 7.975], [4.009, 9.981, 8.055], [7.998, 9.949, 8.053], [2.006, 8.565, 7.981], [5.992, 8.542, 7.996], [2.0, 2.786, 8.056], [6.025, 2.788, 8.064], [0.01, 5.721, 9.86], [3.987, 5.665, 9.903], [2.022, 7.091, 9.905], [6.002, 7.065, 9.941], [4.036, 11.366, 10.123], [7.99, 11.287, 10.144], [1.967, 1.358, 10.105], [6.032, 1.44, 10.163], [7.984, 4.427, 11.874], [3.864, 4.23, 11.86], [2.074, 8.446, 11.912], [1.834, 2.884, 12.012], [6.008, 8.415, 11.969], [5.986, 3.056, 12.058], [4.067, 9.879, 12.079], [0.057, 9.817, 12.151], [3.71, 5.549, 13.867], [0.032, 5.706, 13.974], [1.964, 7.225, 14.016], [5.862, 6.887, 14.009], [1.501, 2.407, 14.49], [0.729, 10.345, 14.544], [4.107, 10.194, 14.548], [6.154, 2.718, 14.546], [6.447, 10.357, 15.476], [3.837, 2.672, 15.417], [5.077, 4.855, 16.112], [7.691, 1.164, 16.146], [-0.047, 4.135, 16.128], [2.404, 8.765, 16.144], [2.614, 0.486, 16.187], [5.333, 8.166, 16.172], [7.895, 8.389, 16.755], [2.467, 4.676, 16.735], [5.152, 0.765, 16.759], [3.625, 6.74, 17.392], [6.776, 6.242, 17.388], [0.96, 10.515, 17.54], [4.035, 10.06, 17.568], [6.313, 2.906, 17.561], [1.354, 2.461, 17.553], [3.834, 2.715, 18.141], [1.186, 6.496, 18.177], [6.509, 10.252, 18.22], [2.279, 8.744, 18.84], [4.954, 4.976, 18.775], [7.623, 1.152, 18.84], [5.418, 7.985, 18.8], [0.065, 4.25, 18.824], [2.725, 0.47, 18.844], [5.175, 0.82, 19.485], [7.859, 8.372, 19.467], [2.511, 4.593, 19.439], [4.061, 9.946, 20.286], [6.733, 6.161, 20.254], [1.383, 2.384, 20.285], [0.951, 10.584, 20.296], [3.621, 6.801, 20.258], [6.299, 3.028, 20.267], [6.515, 10.259, 21.018], [1.168, 6.488, 21.001], [3.842, 2.707, 21.004], [2.695, 0.538, 21.707], [5.371, 8.092, 21.691], [0.024, 4.318, 21.69], [2.312, 8.646, 21.701], [4.982, 4.871, 21.677], [7.657, 1.09, 21.706], [5.174, 0.809, 22.346], [7.854, 8.376, 22.358], [2.504, 4.591, 22.338], [0.918, 10.625, 23.016], [3.595, 6.841, 22.992], [6.263, 3.059, 22.994], [4.087, 9.903, 23.015], [6.764, 6.129, 22.987], [1.41, 2.341, 23.008], [3.843, 2.7, 23.666], [6.505, 10.264, 23.677], [1.172, 6.485, 23.665], [2.718, 0.486, 24.448], [5.385, 8.057, 24.439], [0.043, 4.271, 24.423], [7.628, 1.128, 24.439], [2.287, 8.692, 24.442], [4.971, 4.922, 24.413], [5.174, 0.796, 25.214], [7.843, 8.393, 25.206], [2.508, 4.589, 25.17], [1.358, 2.395, 25.866], [4.009, 9.954, 25.924], [6.702, 6.208, 25.871], [0.971, 10.552, 25.898], [3.647, 6.78, 25.87], [6.323, 2.992, 25.881]]}}], "notes_on_the_results": {"notes": ["the chemical potentials given are in the middle of the range that the two crystals allow; the search could add or remove atoms at those, as if from a reservoir, and the interface energy includes what that gained; had the two crystals been their only source, with pure elements left over, the same cells would give about 1.7 J/m², or less if those elements reacted in turn", "the calculated gap is 0.2 to 0.4 eV narrower than the measured one"]}, "run_times": ["structure search with the learned potential PET-MAD, 3 runs (147 to 240 atoms): 766 to 1,037 s each on 16 vCPUs (AMD EPYC).", "r²SCAN relaxation in our DFT code (204 atoms): 799 s on 16 vCPUs (AMD EPYC).", "r²SCAN single point in our DFT code (204 atoms): 318 s on 60 vCPUs (AMD EPYC)."]}